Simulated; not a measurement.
{"formula": "Ba4PtSeBr2", "space_group": "P2/m", "property": "band gap", "method": {"name": "HSE06, without phonons or spin–orbit coupling", "program": "dft", "known_error": "In our tests HSE06 left no gap in two magnets that are measured to have one of about 1 eV or more."}, "notes": ["The calculation keeps the crystal's symmetry, so it could miss a gap that needs orbitals or charges to order, or atoms to pair."], "caution": "Some of these results are doubtful; see the notes after them.", "structure": {"cell": {"a": 8.208, "b": 4.531, "c": 8.269, "beta": 108.43}, "sites": [["Ba", "2m", 0.2501, 0, 0.7728], ["Ba", "2n", 0.2227, 0.5, 0.2134], ["Pt", "1a", 0, 0, 0], ["Se", "1e", 0.5, 0.5, 0], ["Br", "1f", 0, 0.5, 0.5], ["Br", "1g", 0.5, 0, 0.5]], "relaxed_in": "r²SCAN+rVV10", "starting_structure": "a calculated one from the Alexandria database"}, "values": {"band_gap_eV": 0.0, "sizes_of_the_largest_moments_within_atomic_spheres_μB": {"Ba": 0.11}}, "ground_state": {"method": "r²SCAN+rVV10", "program": "dft", "energy_above_hull_meV_per_atom": 37, "band_gap_eV": 0.0, "band_gap_with_spin_orbit_eV": 0.0, "magnetic_order": "ferromagnetic", "kind_of_order_is_decided_in_this_method": false}, "notes_on_the_results": {"notes": ["It isn't counted as a half-metal in HSE06: the minority spin has a gap of 2.70 eV, but the Fermi level lies at or beyond its upper edge.", "HSE06's run for the gap ends with other moments than the ground state's: the net moment per formula unit goes from 1.59 to 1.91 μB.", "The remaining notes are on the crystal's structure and ground state.", "The magnetic order is undecided, since a rougher run with opposed spins, which are slight within the atomic spheres, ended near or below parallel spins and wasn't followed up. DFT often gives a metal weak moments that the real one lacks, so this one's may not be real."]}, "run_times": {"this_property": ["HSE06 single point with band energies (8 atoms, 54 k-points, bands at 13 k-points, spin-polarised): 50 s on 16 vCPUs (Intel Xeon).", "PBEsol+U single point (8 atoms, 12 k-points, spin-polarised): 14 s on 4 vCPUs (Intel Xeon).", "HSE06 single point (8 atoms, 54 k-points, spin-polarised): 35 s on 16 vCPUs (Intel Xeon).", "Together these used 24 vCPU-minutes."]}}